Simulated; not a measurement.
{"formula": "BaSr12Ca6", "space_group": "R-3", "property": "surface energy and work function", "of": {"face": "(3 2 -5 1)", "termination": "BaSr12Ca6, with BaSr12Ca6 at 3.44 Å beneath it as cut"}, "method": {"name": "r²SCAN on a slab", "program": "dft"}, "notes": ["The cut breaks 9.6 Sr–Ca (4.11 to 4.26 Å), 6.5 Sr–Sr (4.08 to 4.36 Å), 2.1 Ba–Sr (4.29 to 4.30 Å) and 1.4 Ca–Ca (4.19 to 4.20 Å) bonds per nm², for the two new faces together.", "The slab is bare and stoichiometric. A learned potential (PET-OMat) chose its cut and starting positions, from which r²SCAN relaxed it."], "caution": "Some of these results are doubtful; see the notes after them.", "values": {"surface_energy_J_per_m2": null, "work_function_eV": null}, "structure": {"cell": {"a": 18.34, "c": 10.312}, "sites": [["Ba", "3a", 0, 0, 0], ["Sr", "18f", 0.0159, 0.1431, 0.6611], ["Sr", "18f", 0.0649, 0.5617, 0.6719], ["Ca", "18f", 0.0356, 0.2821, 0.3256]], "relaxed_in": "r²SCAN", "starting_structure": "a calculated one from the Alexandria database", "slab": {"atoms": 57, "thickness_A": 10.3, "surface_cell": {"a": 11.13, "b": 26.29, "gamma": 95.2}}}, "ground_state": {"method": "r²SCAN", "program": "dft", "energy_above_hull_meV_per_atom": 31, "magnetic_order": "ferromagnetic", "kind_of_order_is_decided_in_this_method": false}, "notes_on_the_results": {"notes": ["The slab, or the cell that it's set against, may not have kept the crystal's state of spins and orbitals. So its figures are unreliable, and none is given as a value.", "The remaining notes are on the crystal's structure and ground state.", "The magnetic order is undecided, since a rougher run with opposed spins, which are slight within the atomic spheres, ended near or below parallel spins and wasn't followed up. DFT often gives a metal weak moments that the real one lacks, so this one's may not be real."], "on_the_method": {"known_error": "None applies, since it gives no value."}}, "run_times": {"this_property": ["The learned potential PET-OMat, first guess at the structure, which DFT may not use (19 atoms): 15 s on 4 vCPUs (Intel Xeon).", "The learned potential PET-OMat, screening and relaxations of candidate slabs, 4 runs: from 30 s (at most 96 atoms, 1 face) to 2.8 min (at most 96 atoms, 17 faces) on 16 vCPUs, summing to 6.6 min.", "r²SCAN relaxation in a fixed cell, 2 runs (57 atoms, spin-polarised, cell with vacuum, 4 steps): 3.2 min (4 k-points) and 24 min (8 k-points) on 16 vCPUs (AMD EPYC).", "r²SCAN relaxation in a fixed cell (76 atoms, 6 k-points, spin-polarised, cell with vacuum, 4 steps): 38 min on 32 vCPUs (Intel Xeon).", "r²SCAN single point, 9 runs (spin-polarised): from 4.1 min (57 atoms, 9 k-points, cell with vacuum) to 90 min (19 atoms, 285 k-points) on 16 vCPUs, summing to 5.2 h.", "Together these used 113 vCPU-hours.", "These runs were for 3 cuts of its faces together."]}}